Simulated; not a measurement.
{"formula": "La7Ag3", "space_group": "P6_3mc", "property": "magnetic ground state among collinear orders", "method": {"name": "r²SCAN", "program": "dft", "known_error": "On metals with no moment on V to Ni or in an f shell in our tests, it told rightly whether a magnet has a net moment or is an antiferromagnet in 4 of 7, gave moments to 7 of 18 that have no magnetic order, and made weak magnets' moments several times too large. Its competing phases and elements may have used any of our builds. Put on one zero, their energies agreed within 0.13 meV per atom in nine of ten, but about one magnetic run in fifty ended in another state."}, "notes": ["The moments are spins alone, and a site's is that within a sphere whose radius is about 0.4 of its atom's shortest bond.", "A label such as La1 counts that element's sites, in the structure's order.", "r²SCAN can give a metal moments that are too large, or that the real one lacks, and can choose the wrong order."], "caution": "Some of these results are doubtful; see the notes after them.", "structure": {"cell": {"a": 10.624, "c": 6.737}, "sites": [["La", "2b", "1/3", "2/3", 0], ["La", "6c", 0.126, 0.874, 0.1569], ["La", "6c", 0.4617, 0.5383, 0.4327], ["Ag", "6c", 0.1935, 0.8065, 0.7179]], "relaxed_in": "r²SCAN", "starting_structure": "a calculated one from the Alexandria database"}, "values": {"magnetic_order": "antiferromagnetic", "kind_of_order_is_decided_in_this_method": true, "net_moment_μB_per_formula_unit": 0.0, "site_moments_μB": {"La1": [0.36, -0.36], "La2": [0.1, -0.1], "La3": [0.1, -0.1], "Ag": [0.03, -0.03]}, "list_of_orders": [{"order": "the ground state's order (spins opposed in none of the La1–La1 pairs at 6.72 Å and all at 7.01 Å)", "energy_meV_per_magnetic_atom": -107}, {"order": "spins opposed in all of the La1–La1 pairs at 6.72 Å (0.2 μB on only half of the La)", "energy_meV_per_magnetic_atom": -10.7}, {"order": "parallel spins (0.1 μB on La)", "energy_meV_per_magnetic_atom": 0}, {"order": "spins opposed in all of the La1–La1 pairs at 6.72 Å and half at 7.01 Å (0.2 μB on only 3/4 of the La)", "energy_meV_per_magnetic_atom": 12.8}]}, "ground_state": {"method": "r²SCAN", "program": "dft", "energy_above_hull_meV_per_atom": 6}, "notes_on_the_results": {"notes": ["By their coarse meshes of k-points, the list's energies can be several meV off.", "Spins are parallel out to 6.74 Å, and opposed in all of the La1–La1 pairs at 7.00 Å. The spins form alternating (001) layers, 3.4 Å apart.", "This is the lowest state found from seven collinear starts. The list's distances and energies, per magnetic atom, are from rougher runs with fewer k-points, on the structure relaxed from parallel spins. With the two compared states relaxed and with the full k-points, this state lies 129 meV per magnetic atom below parallel spins. The list leaves out the state without moments, which lies at +54. The atoms that count as magnetic here are 1/7 of the La."]}}